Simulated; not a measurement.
{"formula": "Zn2AsPO7", "space_group": "Cm", "property": "orbital make-up of the electronic states", "method": {"name": "r²SCAN, with Löwdin's projections of the states", "program": "our DFT code", "known_error": "In our tests on 61 crystals, our DFT code and VASP agreed within 0.05 eV on a centre and 1 point on a share nine times in ten, but another choice of orbitals often changes a share by 10 to 60% of itself, and typically moves a centre by 0.1 eV, or by 0.3 for an early metal's d and 0.7 for a metal's p."}, "notes": ["Our DFT code projects the states on free atoms' orbitals, made orthogonal by Löwdin's method, and our own script averages over energy, so counts and shares are approximate.", "A shell's centre is the mean energy of the middle 80% of its filled states, over all its element's atoms, and its marks are the means around their 10% and 90% points. Its count includes its share of the bonds, so a formally empty shell has one too.", "What a shell has below the lowest energy that is counted, as in the 2s bands of N, O and F, is left out, so its count can be short.", "In our tests against measurement (in arXiv:1505.05245 and arXiv:2007.11150), r²SCAN put the d states of Zn and Cd 1.6 to 3.2 eV too high.", "Energies are from the valence-band top, and states are counted down to −12 eV, or −17 for Zn 3d and As 4s. A shell may have gaps between its marks, so its centre is a mean and needn't be a level. Weight in a distant band can pull a mark far out, and the centre too.", "The shares of the highest filled and the lowest empty state are means over any states that are degenerate with them. Those within 0.3 eV can differ, since a flatter band nearby can outweigh that state.", "The remaining notes are on the crystal's structure and ground state.", "The gap in r²SCAN is typically 20 to 30% too narrow, by our tests."], "caution": "Some of these results are doubtful; see the notes after them.", "values": {"filled_shells": {"Zn 3d": {"electrons_per_atom": 9.9, "centre_eV": -4.19, "lower_mark_eV": -5.6, "upper_mark_eV": -2.2}, "As 4s": {"electrons_per_atom": 0.5, "centre_eV": -9.71, "lower_mark_eV": -11.0, "upper_mark_eV": -5.6}, "As 4p": {"electrons_per_atom": 1.2, "centre_eV": -5.83, "lower_mark_eV": -8.9, "upper_mark_eV": -2.7}, "P 3p": {"electrons_per_atom": 1.1, "centre_eV": -5.52, "lower_mark_eV": -8.9, "upper_mark_eV": -2.4}, "O 2p": {"electrons_per_atom": 5.1, "centre_eV": -3.28, "lower_mark_eV": -7.2, "upper_mark_eV": -0.9}}, "shares_within_0.3_eV_of_the_valence_band_top_percent": {"O 2p": 81, "Zn 3d": 17, "the rest": 2}, "shares_within_0.3_eV_of_the_conduction_band_bottom_percent": {"As 4s": 19, "O 2p": 12, "the rest": 69}, "shares_of_the_highest_filled_state_percent": {"O 2p": 80, "Zn 3d": 19, "the rest": 1}, "shares_of_the_lowest_empty_state_percent": {"As 4s": 18, "O 2p": 9, "the rest": 72}}, "structure": {"cell": {"a": 6.682, "b": 8.31, "c": 4.726, "beta": 106.42}, "sites": [["Zn", "4b", 0, 0.1927, 0], ["As", "2a", 0.258, 0, 0.6182], ["P", "2a", 0.6954, 0, 0.4389], ["O", "2a", 0.0975, 0, 0.2756], ["O", "2a", 0.5096, 0, 0.5876], ["O", "2a", 0.8853, 0, 0.7164], ["O", "4b", 0.1893, 0.3481, 0.2607], ["O", "4b", 0.2527, 0.1678, 0.8145]], "relaxed_in": "r²SCAN", "starting_structure": "a calculated one from the Open Quantum Materials Database"}, "ground_state": {"method": "r²SCAN", "program": "our DFT code", "energy_above_hull_meV_per_atom": 13, "magnetic_order": "none"}, "notes_on_the_results": {"notes": ["The rest of the states lies in shells that aren't named, such as most elements' outer s, or in no orbital, as between the atoms. At the conduction-band bottom it is so large that the named shells are a poor description. Most metals' empty p shells aren't projected on, so their neighbours' counts and shares take in part of that weight."]}, "run_times": {"this_property": ["Our DFT code, r²SCAN single point with density of states (11 atoms, 150 k-points, 1,452-point k-mesh for the density of states): 21 s on 16 vCPUs (AMD EPYC)."]}}